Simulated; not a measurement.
{"material": "In₀.₀₆₂₅Al₀.₉₃₇₅N/Al₀.₇₅Ga₀.₂₅N on GaN(0001)", "family": "junctions of wurtzite nitrides and oxides", "design": {"substrate": "GaN", "face": "0001", "first": "In0.0625Al0.9375N", "second": "Al0.75Ga0.25N"}, "junction": "In₀.₀₆₂₅Al₀.₉₃₇₅N/Al₀.₇₅Ga₀.₂₅N on GaN(0001)", "substrate": "GaN", "face": "0001", "method": "VASP. Each layer is strained to the substrate's lattice and relaxed in r²SCAN+rVV10. Its band edges are HSE06's, plus the shift that spin–orbit coupling gives the valence edge in r²SCAN. A superlattice of the two, relaxed in r²SCAN, lines them up. An alloy's conduction edge is the centre of its lowest unfolded valley.", "check_against_measurements": {"summary": "Against ten measured wurtzite junctions, all with GaN or ZnO as one side, changes in the barrier for holes were worse than predicting none. That comes from ScAlN on GaN, which missed a second-hand value (Jin et al., 2020, as quoted by Lonergan et al., 2026) by 0.79 eV. Our DFT code gives the same barrier within 0.01, and the cause is unchecked. Scandium was left out of these rules after that was seen. The other nine missed by 0.07 on average, where their measured barriers average only 0.11 and none is over 0.25, so they miss the bar too. Of four barriers for electrons, two came out at about half the measured value, and one at over twice it. Larger barriers are unchecked, and the gaps weren't scored.", "properties": {"barrier for electrons": {"bar": "missed, with only four measured junctions against the six needed, which were 0.18 eV off on barriers that average 0.33", "least_change_taken_as_resolved": "0.35 eV"}, "barrier for holes": {"bar": "missed, with an error in a change of 0.25 eV, or 0.09 without one junction with scandium, where predicting no change has 0.17 and the bar is half of that", "least_change_taken_as_resolved": "0.35 eV"}}, "failed": {"barrier for holes, counting one junction with scandium, which was then left out of the family": "an error in a change of 0.25 eV, against a bar of 0.09 and 0.17 for predicting no change"}}, "limits": "The atoms are at rest and the interfaces abrupt. Each layer is taken as coherent and uniform, whether or not it could be grown so. This method's gaps are mostly too small, by up to about 0.3 eV in cubic III–V compounds, 0.5 in cubic II–VI ones and 0.9 in ZnO, so it can close a narrow gap that is really open. On this polar face the layers' polarisation gives them fields. The barriers are the steps at the interfaces, without those. An alloy's small cell can split its top valence bands without any strain, which lifts its valence edge. The small cell also mixes the valleys, so the conduction edge can lie 0.3 eV above the cell's lowest level, and is then uncertain by about 0.1. The line-up is the mean over two cuts of the alloy's cell, of which the first is shown.", "definition": "A barrier is the step in energy that a carrier meets in passing from the first layer into the second, as the mean of the superlattice's two interfaces. For electrons it is the second layer's conduction edge less the first's, and for holes the first layer's valence edge less the second's.", "barriers_eV": {"HSE06": {"electrons": -0.053, "holes": -0.12}, "HSE06 with spin–orbit coupling": {"electrons": -0.053, "holes": -0.12}}, "alignment_as_calculated": "of type I, with both carriers in the second layer, though its smaller barrier is near enough to zero for the method's error to change the type", "fields_along_0001_in_the_superlattices_layers_MV_per_cm": [0.5, -0.9], "first_layer": {"material": "In0.0625Al0.9375N", "cell": "one special quasirandom structure of 32 atoms", "unstrained_a_by_Vegards_law_A": 3.129, "mean_strain_in_plane_percent": 1.69, "strain_along_growth_axis_percent": -0.89, "mean_tensile_stress_in_plane_GPa": 7.5, "mean_bond_lengths_A": {"Al–N": 1.911, "In–N": 2.098}, "band_gap_eV": {"HSE06": 4.718, "HSE06 with spin–orbit coupling": 4.718}, "HSE06_valleys_above_conduction_edge_eV": {"Γ": [0.0], "U": [1.27, 1.27, 1.27], "K": [1.58], "M": [1.94, 1.94, 1.94]}, "r2SCAN_splitting_of_top_two_valence_bands_by_strain_and_the_cells_low_symmetry_eV": 0.14, "structure_before_relaxing": {"cell_A": [[6.364, 0.0, 0.0], [-3.182, 5.511, 0.0], [0.0, 0.0, 9.933]], "symbols": ["In", "N", "Al", "N", "Al", "N", "Al", "N", "Al", "N", "Al", "N", "Al", "N", "Al", "N", "Al", "N", "Al", "N", "Al", "N", "Al", "N", "Al", "N", "Al", "N", "Al", "N", "Al", "N"], "positions_A": [[0.0, 1.837, 1.242], [0.0, 1.837, 3.104], [1.591, 0.919, 3.725], [1.591, 0.919, 0.621], [0.0, 1.837, 6.208], [0.0, 1.837, 8.071], [1.591, 0.919, 8.692], [1.591, 0.919, 5.588], [-1.591, 4.593, 1.242], [-1.591, 4.593, 3.104], [0.0, 3.674, 3.725], [0.0, 3.674, 0.621], [-1.591, 4.593, 6.208], [-1.591, 4.593, 8.071], [0.0, 3.674, 8.692], [0.0, 3.674, 5.588], [3.182, 1.837, 1.242], [3.182, 1.837, 3.104], [4.773, 0.919, 3.725], [4.773, 0.919, 0.621], [3.182, 1.837, 6.208], [3.182, 1.837, 8.071], [4.773, 0.919, 8.692], [4.773, 0.919, 5.588], [1.591, 4.593, 1.242], [1.591, 4.593, 3.104], [3.182, 3.674, 3.725], [3.182, 3.674, 0.621], [1.591, 4.593, 6.208], [1.591, 4.593, 8.071], [3.182, 3.674, 8.692], [3.182, 3.674, 5.588]]}, "structure_after_relaxing": {"cell_A": [[6.364, 0.0, 0.0], [-3.182, 5.511, 0.0], [0.0, 0.0, 9.945]], "symbols": ["In", "N", "Al", "N", "Al", "N", "Al", "N", "Al", "N", "Al", "N", "Al", "N", "Al", "N", "Al", "N", "Al", "N", "Al", "N", "Al", "N", "Al", "N", "Al", "N", "Al", "N", "Al", "N"], "positions_A": [[-0.0, 1.837, 1.216], [-0.0, 1.837, 3.35], [1.608, 0.909, 3.757], [1.719, 0.845, 0.572], [-0.0, 1.837, 6.182], [-0.0, 1.837, 8.109], [1.61, 0.907, 8.631], [1.604, 0.911, 5.653], [-1.579, 4.6, 1.208], [-1.586, 4.596, 3.134], [-0.0, 3.694, 3.757], [0.0, 3.822, 0.572], [-1.6, 4.588, 6.194], [-1.604, 4.585, 8.084], [0.0, 3.697, 8.631], [-0.0, 3.689, 5.653], [3.182, 1.823, 1.208], [3.182, 1.831, 3.134], [4.756, 0.909, 3.757], [4.645, 0.845, 0.572], [3.182, 1.847, 6.194], [3.182, 1.853, 8.084], [4.754, 0.907, 8.631], [4.76, 0.911, 5.653], [1.579, 4.6, 1.208], [1.586, 4.596, 3.134], [3.182, 3.674, 3.692], [3.182, 3.674, 0.655], [1.6, 4.588, 6.194], [1.604, 4.585, 8.084], [3.182, 3.674, 8.674], [3.182, 3.674, 5.6]]}}, "second_layer": {"material": "Al0.75Ga0.25N", "cell": "one special quasirandom structure of 32 atoms", "unstrained_a_by_Vegards_law_A": 3.122, "mean_strain_in_plane_percent": 1.92, "strain_along_growth_axis_percent": -0.91, "mean_tensile_stress_in_plane_GPa": 8.8, "mean_bond_lengths_A": {"Al–N": 1.91, "Ga–N": 1.961}, "band_gap_eV": {"HSE06": 4.545, "HSE06 with spin–orbit coupling": 4.544}, "HSE06_valleys_above_conduction_edge_eV": {"Γ": [0.0], "U": [1.35, 1.35, 1.35], "K": [1.8], "M": [1.9, 1.92, 1.9]}, "r2SCAN_splitting_of_top_two_valence_bands_by_strain_and_the_cells_low_symmetry_eV": 0.31, "structure_before_relaxing": {"cell_A": [[6.364, 0.0, 0.0], [-3.182, 5.511, 0.0], [0.0, 0.0, 9.932]], "symbols": ["Al", "N", "Al", "N", "Al", "N", "Ga", "N", "Al", "N", "Ga", "N", "Al", "N", "Al", "N", "Al", "N", "Al", "N", "Al", "N", "Ga", "N", "Al", "N", "Al", "N", "Ga", "N", "Al", "N"], "positions_A": [[0.0, 1.837, 1.241], [0.0, 1.837, 3.104], [1.591, 0.919, 3.724], [1.591, 0.919, 0.621], [0.0, 1.837, 6.207], [0.0, 1.837, 8.07], [1.591, 0.919, 8.69], [1.591, 0.919, 5.587], [-1.591, 4.593, 1.241], [-1.591, 4.593, 3.104], [0.0, 3.674, 3.724], [0.0, 3.674, 0.621], [-1.591, 4.593, 6.207], [-1.591, 4.593, 8.07], [0.0, 3.674, 8.69], [0.0, 3.674, 5.587], [3.182, 1.837, 1.241], [3.182, 1.837, 3.104], [4.773, 0.919, 3.724], [4.773, 0.919, 0.621], [3.182, 1.837, 6.207], [3.182, 1.837, 8.07], [4.773, 0.919, 8.69], [4.773, 0.919, 5.587], [1.591, 4.593, 1.241], [1.591, 4.593, 3.104], [3.182, 3.674, 3.724], [3.182, 3.674, 0.621], [1.591, 4.593, 6.207], [1.591, 4.593, 8.07], [3.182, 3.674, 8.69], [3.182, 3.674, 5.587]]}, "structure_after_relaxing": {"cell_A": [[6.364, 0.0, 0.0], [-3.182, 5.511, 0.0], [0.0, 0.0, 9.955]], "symbols": ["Al", "N", "Al", "N", "Al", "N", "Ga", "N", "Al", "N", "Ga", "N", "Al", "N", "Al", "N", "Al", "N", "Al", "N", "Al", "N", "Ga", "N", "Al", "N", "Al", "N", "Ga", "N", "Al", "N"], "positions_A": [[0.001, 1.839, 1.231], [0.003, 1.797, 3.124], [1.591, 0.916, 3.706], [1.594, 0.921, 0.696], [0.0, 1.833, 6.184], [-0.001, 1.875, 8.082], [1.593, 0.921, 8.687], [1.591, 0.914, 5.62], [-1.593, 4.59, 1.22], [-1.627, 4.614, 3.115], [-0.002, 3.675, 3.7], [-0.003, 3.672, 0.652], [-1.596, 4.593, 6.197], [-1.594, 4.553, 8.104], [-0.006, 3.672, 8.695], [-0.035, 3.657, 5.651], [3.18, 1.842, 1.242], [3.179, 1.838, 3.145], [4.773, 0.919, 3.694], [4.77, 0.923, 0.706], [3.183, 1.839, 6.17], [3.182, 1.88, 8.071], [4.77, 0.928, 8.699], [4.774, 0.955, 5.598], [1.593, 4.588, 1.216], [1.626, 4.609, 3.118], [3.184, 3.674, 3.698], [3.185, 3.668, 0.65], [1.598, 4.593, 6.197], [1.593, 4.555, 8.16], [3.187, 3.671, 8.699], [3.219, 3.657, 5.595]]}}, "superlattice_before_relaxing": {"cell_A": [[6.364, 0.0, 0.0], [-3.182, 5.511, 0.0], [0.0, 0.0, 29.85]], "symbols": ["In", "N", "Al", "N", "Al", "N", "Al", "N", "Al", "N", "Al", "N", "Al", "N", "Al", "N", "Al", "N", "Al", "N", "Al", "N", "Al", "N", "Al", "N", "Al", "N", "Al", "N", "Al", "N", "In", "N", "Al", "N", "Al", "N", "Al", "N", "Al", "N", "Al", "N", "Al", "N", "Al", "N", "Al", "N", "Al", "N", "Al", "N", "Ga", "N", "Al", "N", "Ga", "N", "Al", "N", "Al", "N", "Al", "N", "Al", "N", "Al", "N", "Ga", "N", "Al", "N", "Al", "N", "Ga", "N", "Al", "N", "Al", "N", "Al", "N", "Al", "N", "Ga", "N", "Al", "N", "Al", "N", "Al", "N", "Al", "N"], "positions_A": [[-0.0, 1.837, 1.216], [-0.0, 1.837, 3.35], [1.608, 0.909, 3.757], [1.719, 0.845, 0.572], [-0.0, 1.837, 6.182], [-0.0, 1.837, 8.109], [1.61, 0.907, 8.631], [1.604, 0.911, 5.653], [-1.579, 4.6, 1.208], [-1.586, 4.596, 3.134], [-0.0, 3.694, 3.757], [-0.0, 3.822, 0.572], [-1.6, 4.588, 6.194], [-1.604, 4.585, 8.084], [-0.0, 3.697, 8.631], [-0.0, 3.689, 5.653], [3.182, 1.823, 1.208], [3.182, 1.831, 3.134], [4.756, 0.909, 3.757], [4.645, 0.845, 0.572], [3.182, 1.847, 6.194], [3.182, 1.853, 8.084], [4.754, 0.907, 8.631], [4.76, 0.911, 5.653], [1.579, 4.6, 1.208], [1.586, 4.596, 3.134], [3.182, 3.674, 3.692], [3.182, 3.674, 0.655], [1.6, 4.588, 6.194], [1.604, 4.585, 8.084], [3.182, 3.674, 8.674], [3.182, 3.674, 5.6], [-0.0, 1.837, 11.161], [-0.0, 1.837, 13.295], [1.608, 0.909, 13.702], [1.719, 0.845, 10.517], [-1.579, 4.6, 11.153], [-1.586, 4.596, 13.079], [-0.0, 3.694, 13.702], [-0.0, 3.822, 10.517], [3.182, 1.823, 11.153], [3.182, 1.831, 13.079], [4.756, 0.909, 13.702], [4.645, 0.845, 10.517], [1.579, 4.6, 11.153], [1.586, 4.596, 13.079], [3.182, 3.674, 13.637], [3.182, 3.674, 10.6], [0.001, 1.839, 16.149], [0.003, 1.797, 18.042], [1.591, 0.916, 18.624], [1.594, 0.921, 15.613], [0.0, 1.833, 21.101], [-0.001, 1.875, 22.999], [1.593, 0.921, 23.605], [1.591, 0.914, 20.537], [-1.593, 4.59, 16.137], [-1.627, 4.614, 18.033], [-0.002, 3.675, 18.618], [-0.003, 3.672, 15.57], [-1.596, 4.593, 21.114], [-1.594, 4.553, 23.022], [-0.006, 3.672, 23.613], [-0.035, 3.657, 20.569], [3.18, 1.842, 16.159], [3.179, 1.838, 18.062], [4.773, 0.919, 18.612], [4.77, 0.923, 15.623], [3.183, 1.839, 21.088], [3.182, 1.88, 22.988], [4.77, 0.928, 23.617], [4.774, 0.955, 20.516], [1.593, 4.588, 16.133], [1.626, 4.609, 18.035], [3.184, 3.674, 18.616], [3.185, 3.668, 15.567], [1.598, 4.593, 21.115], [1.593, 4.555, 23.077], [3.187, 3.671, 23.616], [3.219, 3.657, 20.513], [0.001, 1.839, 26.103], [0.003, 1.797, 27.997], [1.591, 0.916, 28.579], [1.594, 0.921, 25.568], [-1.593, 4.59, 26.092], [-1.627, 4.614, 27.987], [-0.002, 3.675, 28.572], [-0.003, 3.672, 25.524], [3.18, 1.842, 26.114], [3.179, 1.838, 28.017], [4.773, 0.919, 28.567], [4.77, 0.923, 25.578], [1.593, 4.588, 26.088], [1.626, 4.609, 27.99], [3.184, 3.674, 28.571], [3.185, 3.668, 25.522]]}, "superlattice_after_relaxing": {"cell_A": [[6.364, 0.0, 0.0], [-3.182, 5.511, 0.0], [0.0, 0.0, 29.85]], "symbols": ["In", "N", "Al", "N", "Al", "N", "Al", "N", "Al", "N", "Al", "N", "Al", "N", "Al", "N", "Al", "N", "Al", "N", "Al", "N", "Al", "N", "Al", "N", "Al", "N", "Al", "N", "Al", "N", "In", "N", "Al", "N", "Al", "N", "Al", "N", "Al", "N", "Al", "N", "Al", "N", "Al", "N", "Al", "N", "Al", "N", "Al", "N", "Ga", "N", "Al", "N", "Ga", "N", "Al", "N", "Al", "N", "Al", "N", "Al", "N", "Al", "N", "Ga", "N", "Al", "N", "Al", "N", "Ga", "N", "Al", "N", "Al", "N", "Al", "N", "Al", "N", "Ga", "N", "Al", "N", "Al", "N", "Al", "N", "Al", "N"], "positions_A": [[-0.001, 1.823, 1.232], [-0.0, 1.837, 3.363], [1.608, 0.911, 3.772], [1.721, 0.839, 0.576], [-0.0, 1.839, 6.194], [-0.0, 1.839, 8.119], [1.61, 0.908, 8.642], [1.604, 0.913, 5.665], [-1.587, 4.601, 1.23], [-1.59, 4.599, 3.152], [-0.0, 3.695, 3.767], [0.0, 3.82, 0.642], [-1.599, 4.589, 6.206], [-1.604, 4.586, 8.093], [-0.0, 3.698, 8.643], [-0.0, 3.69, 5.662], [3.182, 1.82, 1.214], [3.182, 1.832, 3.143], [4.756, 0.911, 3.772], [4.643, 0.839, 0.574], [3.182, 1.847, 6.208], [3.182, 1.853, 8.094], [4.754, 0.908, 8.642], [4.76, 0.913, 5.665], [1.586, 4.601, 1.23], [1.59, 4.599, 3.152], [3.182, 3.674, 3.71], [3.182, 3.673, 0.657], [1.599, 4.589, 6.206], [1.604, 4.586, 8.093], [3.182, 3.675, 8.684], [3.182, 3.674, 5.615], [-0.0, 1.839, 11.174], [-0.001, 1.837, 13.306], [1.611, 0.909, 13.706], [1.718, 0.845, 10.527], [-1.58, 4.601, 11.163], [-1.587, 4.595, 13.087], [-0.0, 3.696, 13.712], [-0.0, 3.824, 10.527], [3.182, 1.825, 11.16], [3.182, 1.833, 13.083], [4.753, 0.909, 13.707], [4.645, 0.845, 10.526], [1.579, 4.601, 11.163], [1.587, 4.596, 13.087], [3.182, 3.674, 13.652], [3.182, 3.676, 10.606], [0.001, 1.833, 16.112], [0.002, 1.794, 18.018], [1.589, 0.919, 18.612], [1.609, 0.911, 15.594], [0.001, 1.833, 21.09], [0.001, 1.876, 22.987], [1.592, 0.921, 23.594], [1.59, 0.916, 20.525], [-1.596, 4.595, 16.147], [-1.63, 4.614, 18.035], [-0.003, 3.67, 18.606], [0.0, 3.692, 15.603], [-1.595, 4.595, 21.1], [-1.592, 4.554, 23.008], [-0.006, 3.671, 23.601], [-0.035, 3.656, 20.558], [3.181, 1.839, 16.155], [3.18, 1.84, 18.056], [4.775, 0.922, 18.603], [4.755, 0.911, 15.598], [3.182, 1.838, 21.076], [3.182, 1.877, 22.976], [4.772, 0.928, 23.602], [4.775, 0.958, 20.506], [1.596, 4.593, 16.15], [1.63, 4.611, 18.043], [3.185, 3.673, 18.615], [3.181, 3.672, 15.564], [1.596, 4.594, 21.104], [1.592, 4.555, 23.066], [3.188, 3.67, 23.593], [3.219, 3.657, 20.509], [0.0, 1.84, 26.103], [0.001, 1.798, 28.011], [1.613, 0.904, 28.539], [1.592, 0.921, 25.561], [-1.598, 4.585, 26.069], [-1.636, 4.603, 27.961], [0.001, 3.698, 28.55], [-0.003, 3.669, 25.512], [3.182, 1.849, 26.09], [3.181, 1.849, 27.986], [4.751, 0.903, 28.536], [4.772, 0.924, 25.566], [1.599, 4.584, 26.062], [1.636, 4.602, 27.957], [3.182, 3.672, 28.572], [3.186, 3.668, 25.492]]}, "run_times": ["r²SCAN+rVV10 relaxation of a strained layer in VASP, 2 runs (32 atoms): 1,321 to 1,405 s each on 16 vCPUs (AMD EPYC, Intel Xeon).", "r²SCAN and HSE06 levels of a strained layer in VASP, 2 runs (32 atoms): 940 to 1,510 s each on 16 vCPUs (AMD EPYC).", "r²SCAN levels of a strained layer, without and with spin–orbit coupling, in VASP, 2 runs (32 atoms): 474 to 894 s each on 16 vCPUs (AMD EPYC).", "r²SCAN relaxation of the superlattice in VASP, 2 runs (96 atoms): 1,321 to 2,250 s each on 60 vCPUs (AMD EPYC)."]}